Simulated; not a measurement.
{"formula": "Mg2Ni21P6", "space_group": "Fm-3m", "property": "orbital make-up of the electronic states", "method": {"name": "r²SCAN, with Löwdin's projections of the states", "program": "our DFT code", "known_error": "In our tests on 61 crystals, our DFT code and VASP agreed within 0.05 eV on a centre and 1 point on a share nine times in ten, but another choice of orbitals often changes a share by 10 to 60% of itself, and typically moves a centre by 0.1 eV, or by 0.3 for an early metal's d and 0.7 for a metal's p."}, "notes": ["Our DFT code projects the states on free atoms' orbitals, made orthogonal by Löwdin's method, and our own script averages over energy, so counts and shares are approximate.", "A shell's centre is the mean energy of the middle 80% of its filled states, over all its element's atoms, and its marks are the means around their 10% and 90% points. Its count includes its share of the bonds, so a formally empty shell has one too.", "Energies are from the Fermi level, and states are counted down to −12 eV, or −17 for P 3p. A shell may have gaps between its marks, so its centre is a mean and needn't be a level. Weight in a distant band can pull a mark far out, and the centre too.", "Densities of states are of both spins, and are converged to about 5%, except beside narrow peaks and in dips. Those at the Fermi level are averaged over about 0.1 eV, so beside a steep edge they take in its tail.", "The rest of the states lies in shells that aren't named, such as most elements' outer s, or in no orbital, as between the atoms. Most metals' empty p shells aren't projected on, so their neighbours' counts and shares take in part of that weight."], "values": {"filled_shells": {"Ni 3d": {"electrons_per_atom": 8.9, "centre_eV": -2.04, "lower_mark_eV": -4.0, "upper_mark_eV": -0.6}, "P 3p": {"electrons_per_atom": 3.8, "centre_eV": -6.08, "lower_mark_eV": -7.7, "upper_mark_eV": -2.9}}, "states_at_the_fermi_level_per_eV_per_atom": 0.44, "mean_states_per_eV_per_atom_in_ranges_from_the_fermi_level": {"−1.5 to 0 eV": 1.62, "−0.3 to 0 eV": 0.92, "0 to 0.3 eV": 0.23, "0 to 1.5 eV": 0.37}, "shares_at_the_fermi_level_percent": {"Ni 3d": 80, "P 3p": 7, "the rest": 13}, "states_at_the_fermi_level_per_eV_per_atom_of_its_element": {"Ni 3d": 0.48, "P 3p": 0.16}}, "structure": {"cell": {"a": 10.952}, "sites": [["Mg", "8c", 0.25, 0.25, 0.25], ["Ni", "4a", 0, 0, 0], ["Ni", "32f", 0.3844, 0.3844, 0.3844], ["Ni", "48h", 0, 0.1743, 0.1743], ["P", "24e", 0.2629, 0, 0]], "relaxed_in": "r²SCAN", "starting_structure": "a calculated one from the Alexandria database"}, "ground_state": {"method": "r²SCAN", "program": "our DFT code", "energy_above_hull_meV_per_atom": 14, "magnetic_order": "none"}, "notes_on_the_results": {"notes": ["Within 1.5 eV of the Fermi level the density of states, per eV and atom and averaged over about 0.1 eV, is highest (2.70) at the lower end of that range. Within 1.5 eV of the Fermi level it is lowest (0.19) at +0.25 eV."]}, "run_times": {"this_property": ["Our DFT code, r²SCAN single point with density of states (29 atoms, 6×6×6 k-mesh, 11×11×11 k-mesh for the density of states): 82 s on 16 vCPUs (Intel Xeon)."]}}